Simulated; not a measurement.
{"formula": "TcO3F", "space_group": "P2_1/c", "property": "electronic permittivity and Born charges", "method": {"name": "HSE06 perturbation theory, with the ions held, on the structure from r²SCAN+rVV10", "program": "dft", "known_error": "In our tests of HSE06 on 19 crystals without moments, the electronic permittivity was typically 2% from the measured one, and at worst 35% too low."}, "notes": ["The indices and the reflectance, at normal incidence, hold well below the gap and above the vibrations, and the polarisability is by Clausius and Mossotti's relation. A single permittivity is a mean over directions, and the single index and the reflectance follow from the mean electronic permittivity. The principal indices are listed lowest first, and the birefringence is their spread.", "Tensors have x along a and y in the plane of a and b, and a Born tensor is that of the atom at its site's listed position, with a row for each direction of the field. An element's sites are numbered in the structure's order.", "The structure's stability wasn't tested in HSE06.", "The remaining notes are on the crystal's structure and ground state.", "The gap in r²SCAN+rVV10 is typically 20 to 30% too narrow, by our tests."], "structure": {"cell": {"a": 5.683, "b": 4.994, "c": 9.182, "beta": 93.9}, "sites": [["Tc", "4e", 0.1785, 0.0761, 0.3603], ["O", "4e", 0.0408, 0.215, 0.2049], ["O", "4e", 0.2923, 0.1607, 0.9512], ["O", "4e", 0.4092, 0.5928, 0.8053], ["F", "4e", 0.1579, 0.6388, 0.0455]], "relaxed_in": "r²SCAN+rVV10", "starting_structure": "a measured one from the Crystallography Open Database"}, "values": {"electronic_permittivity": 3.38, "refractive_index": 1.84, "principal_refractive_indices": [1.747, 1.834, 1.933], "birefringence": 0.186, "reflectance_below_the_gap": 0.087, "electronic_polarisability_Å3_per_formula_unit": 6.87, "electronic_permittivity_tensor": [[3.18, 0, 0.27], [0, 3.36, 0], [0.27, 0, 3.6]], "born_charges_e": [{"site": "Tc", "mean": 4.54, "tensor": [[3.87, 0.21, 0.57], [-0.07, 4.45, -0.28], [0.3, 0.65, 5.31]]}, {"site": "O1", "mean": -1.58, "tensor": [[-1.09, 0.69, -1.05], [0.75, -1.62, 1.25], [-0.99, 1.12, -2.02]]}, {"site": "O2", "mean": -0.81, "tensor": [[-0.38, 0.44, -0.31], [0.3, -1.03, 0.53], [-0.23, 0.75, -1.03]]}, {"site": "O3", "mean": -0.9, "tensor": [[-1.35, -0.66, 0.37], [-0.74, -0.96, 0.24], [0.13, 0.23, -0.38]]}, {"site": "F", "mean": -1.26, "tensor": [[-1.05, 0.14, 0.42], [0.11, -0.84, -0.49], [0.78, -0.37, -1.87]]}]}, "ground_state": {"method": "r²SCAN+rVV10", "program": "dft", "energy_above_hull_meV_per_atom": 0, "magnetic_order": "none"}, "notes_on_the_results": {"notes": ["Light that passes straight through the layers has indices of 1.834 and 1.881, which differ by 0.047."]}, "run_times": {"this_property": ["HSE06 single point (20 atoms, 18 k-points): 10 s on 16 vCPUs (AMD EPYC).", "HSE06 DFPT permittivity and Born charges with their ground state (20 atoms, 18 k-points, further k-points of its own for the field's response): 93 s on 16 vCPUs (AMD EPYC).", "Together these used 27 vCPU-minutes."]}}